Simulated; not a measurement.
{"formula": "BeMnGa4Se8", "space_group": "P-4", "property": "band gap", "method": {"name": "HSE06, without phonons or spin–orbit coupling", "program": "dft", "known_error": "In our tests on eight chalcogenides of divalent manganese, HSE06 missed the measured gap by 0.3 eV on average, and was about 1 eV too narrow in the one oxide."}, "notes": ["Whether the gap is direct is judged in the zone of the magnetic cell, which is twice as large as the crystal's primitive cell and folds its bands.", "Excitations within a partly filled d shell can absorb light far below this gap.", "The remaining notes are on the crystal's structure and ground state.", "r²SCAN can choose the wrong magnetic order, or give one to a crystal that really has none."], "values": {"band_gap_eV": 2.69, "gap_type": "direct", "least_direct_gap_eV": 2.69}, "structure": {"cell": {"a": 5.509, "c": 10.943}, "sites": [["Be", "1a", 0, 0, 0], ["Mn", "1d", 0.5, 0.5, 0.5], ["Ga", "1b", 0, 0, 0.5], ["Ga", "1c", 0.5, 0.5, 0], ["Ga", "2g", 0, 0.5, 0.2436], ["Se", "4h", 0.2298, 0.2494, 0.8776], ["Se", "4h", 0.2314, 0.7449, 0.6374]], "relaxed_in": "r²SCAN", "starting_structure": "a calculated one, made by putting other elements into a structure from the Materials Project or the Crystallography Open Database and relaxing it with the learned potential PET-OMat"}, "ground_state": {"method": "r²SCAN", "program": "dft", "energy_above_hull_meV_per_atom": 11, "band_gap_eV": 2.08, "magnetic_order": "antiferromagnetic"}, "run_times": {"this_property": ["HSE06 single point with band energies (28 atoms, 10 k-points, bands at 5 k-points, spin-polarised): 2.6 min on 32 vCPUs (Intel Xeon)."]}}